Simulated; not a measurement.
{"material": "amorphous SiO₂/largely crystalline HfO₂ with an oxide layer of 50% Al and 50% Ra", "family": "dipole layers between amorphous silica and largely crystalline hafnia", "design": {"dopant": "Ra", "codopant": "Al", "share": 50}, "added_cations_1e14_per_cm2": {"Al": 3.63, "Ra": 3.63}, "method": "Learned potentials made this structure. NEP89 quenched the two films, and PET-MAD relaxed them, and then, with every mass set to 25 u, melted the middle of the stack at 5000 K, held it at 3200 K for 4.5 ps, cooled it to 1400 K in 9 ps and then to 100 K, and relaxed it. r²SCAN at 500 eV (PAW, Γ point, dipole correction) then relaxed it for up to 12 steps, towards 0.12 eV/Å. Atoms tagged 0 stayed where the potentials put them, and those tagged 2 moved as one body. The undoped stacks' and crystalline oxides' values were calculated beforehand in the DFT code, with the same PAW files. A threshold shift is the vacuum step of a blank, which is the same stack with a layer of HfO₂, less this stack's.", "check_against_measurements": "This method missed its check: for six elements, differences between mean shifts were 0.32 V off, where 0.25 was allowed and predicting no change gives 0.44. That supports a large change's direction, and not its size. The other quantities are unchecked. Measured with Al alone, in other stacks: +40 mV for each 10¹⁴/cm² (Suarez-Segovia et al., IEEE Electron Device Letters), and +0.12 V for 0.56 nm of its oxide (Zheng et al., IEEE Transactions on Electron Devices, 2022). No measured shift was compared for Ra.", "limits": "There is no silicon channel, gate metal or fixed charge, and the layer was put at the interface by hand. The potentials have no explicit long-range electrostatics. PET-MAD's energies favour large dipoles more than r²SCAN's do, so it probably exaggerates differences between layers. The slab's free faces can set its gap. The melt's height is fixed by an assumed volume for each oxide, which the added thickness mostly repeats.", "note": "This is one small glass. Its step scatters from glass to glass by 0.6 to 1.2 V, depending on the layer, so only the mean of many is a prediction. A state's shares are as the DFT code divides it among the atoms, and another division would give other shares.", "zero_of_the_shifts": "The blank only adds HfO₂ to HfO₂, which should shift nothing, yet its vacuum step lies 0.26 ± 0.05 V from that of the stack with no layer, for an unknown cause. So the zero of these shifts is unsure by about that much, and those from the blank were mostly more negative than the measured ones.", "threshold_shift_of_all_cells_V": {"mean": -0.494, "standard_error": 0.077, "cells": 127, "mean_from_the_stack_with_no_layer": -0.227}, "r2SCAN": {"vacuum_step_hafnia_less_silica_eV": -0.697, "slab_gap_eV": 4.505, "highest_filled_state_shares": {"O": 0.95, "Si": 0.0, "Hf": 0.04, "Al": 0.01, "Ra": 0.01}, "lowest_empty_state_shares": {"O": 0.42, "Si": 0.0, "Hf": 0.58, "Al": 0.0, "Ra": 0.0}, "threshold_shift_V": -0.077, "largest_force_left_eV_per_angstrom": 0.063, "dopants": {"Al": {"effective_coordination_number": 3.94, "oxygen_bond_angstrom": 1.761, "share_of_its_oxygens_on_Si": 0.36, "share_of_its_oxygens_on_Hf": 0.5}, "Ra": {"effective_coordination_number": 6.15, "oxygen_bond_angstrom": 2.818, "share_of_its_oxygens_on_Si": 0.27, "share_of_its_oxygens_on_Hf": 0.68}}, "Si_O_Si_bridges": 45, "oxygens_on_one_Si": 7, "O_O_bonds": 0}, "structure_from_the_learned_potentials": {"cell_angstrom": [10.5, 10.5, 29.0], "elements": "O O O O O O Si O O O O Si O Si O O O O O O Si Si O O O Si O O Si Si O O Si O O O Si Si O O O Si O Si O Si O O O O O Si Si Si O O Si Si O Si O Si O Si O O O Si O O O Si O O O Hf O O O Hf Hf Hf O O O Hf Hf O O O O O O O O O O O Hf O O Hf O Hf O Hf O O Hf Hf O O Hf O O Hf Hf Hf O O O O O Hf Hf Hf O O O O O O Hf O O O Hf Hf O O Hf Hf O O Al O O O O O Ra Al Al Ra O O Ra O O Al O Ra", "tags": "100011010110110101000100011010111101001101001011100110001101101100100010121122221211212212122221111112212112212121122112222121111212211211122212111111111111111111", "positions_angstrom": [[0.22, 4.632, 12.627], [0.661, 9.747, 8.018], [6.392, 0.08, 5.754], [7.056, 6.276, 7.643], [1.898, 9.198, 10.318], [6.507, 4.482, 9.465], [3.548, 4.322, 8.265], [8.848, 0.511, 11.121], [1.014, 5.761, 5.396], [0.682, 6.98, 10.369], [4.164, 10.373, 11.453], [2.032, 4.522, 5.694], [2.388, 5.633, 11.778], [5.98, 8.544, 9.486], [0.21, 8.219, 5.9], [8.51, 2.302, 9.354], [8.786, 9.761, 6.743], [3.929, 5.429, 9.381], [6.623, 9.384, 8.168], [3.448, 2.837, 8.913], [7.683, 5.137, 8.574], [3.444, 9.078, 10.786], [4.848, 4.446, 7.296], [6.923, 8.059, 5.818], [3.56, 4.6, 5.043], [10.466, 5.87, 9.392], [3.085, 7.975, 11.916], [0.083, 6.417, 7.807], [1.54, 10.282, 9.21], [8.781, 2.547, 7.768], [6.164, 6.966, 9.898], [2.454, 3.198, 11.806], [7.253, 1.651, 13.499], [8.467, 0.772, 14.18], [0.452, 0.403, 5.64], [10.491, 2.452, 11.749], [10.4, 6.648, 6.197], [6.131, 1.59, 6.321], [0.619, 4.436, 9.956], [6.479, 9.278, 10.854], [1.228, 3.154, 5.246], [0.966, 3.749, 11.449], [7.602, 1.926, 6.88], [0.953, 1.858, 6.206], [9.602, 5.786, 14.497], [5.069, 4.354, 5.689], [8.842, 5.759, 9.582], [4.352, 8.609, 9.523], [6.307, 1.279, 10.446], [2.431, 1.623, 6.816], [10.278, 2.245, 7.261], [10.425, 0.898, 11.378], [5.766, 0.113, 11.45], [3.51, 1.493, 8.008], [5.62, 2.829, 5.369], [5.017, 1.381, 7.474], [0.499, 5.777, 13.706], [7.85, 1.736, 10.704], [8.871, 6.285, 5.71], [5.411, 5.53, 10.091], [0.72, 0.913, 9.967], [7.275, 6.494, 6.052], [7.697, 2.548, 12.156], [1.727, 7.059, 11.642], [2.263, 4.556, 7.306], [8.531, 4.134, 7.636], [6.221, 0.484, 12.96], [10.399, 9.663, 6.573], [6.222, 5.468, 5.297], [3.064, 0.186, 8.817], [0.785, 7.26, 13.006], [7.186, 9.444, 6.633], [8.839, 4.371, 18.66], [3.936, 10.268, 23.945], [5.626, 6.993, 18.129], [9.065, 8.496, 19.818], [9.172, 2.621, 21.944], [7.432, 7.827, 23.9], [7.438, 10.27, 23.948], [5.684, 3.868, 23.528], [5.544, 2.689, 19.797], [7.435, 1.21, 22.423], [0.231, 6.24, 16.863], [7.219, 9.321, 19.727], [3.934, 2.575, 23.895], [0.47, 0.232, 18.598], [3.938, 6.455, 22.422], [9.185, 0.091, 22.134], [4.178, 7.129, 15.408], [3.933, 5.018, 23.953], [0.485, 9.266, 20.092], [2.178, 2.614, 21.942], [0.439, 5.014, 23.957], [9.18, 7.868, 21.942], [5.687, 0.092, 22.13], [7.433, 1.908, 20.156], [9.08, 6.969, 18.608], [5.945, 4.387, 18.739], [2.092, 2.945, 19.846], [7.218, 6.661, 20.28], [9.781, 1.86, 18.011], [5.688, 9.12, 23.52], [5.681, 2.618, 21.94], [3.932, 5.319, 18.532], [7.434, 5.019, 23.957], [9.282, 2.706, 19.767], [4.755, 9.512, 17.14], [0.429, 2.572, 23.898], [9.182, 3.869, 23.532], [5.699, 8.091, 19.937], [5.687, 5.339, 22.138], [3.869, 1.419, 20.283], [7.435, 6.458, 22.428], [3.92, 6.706, 20.288], [9.463, 8.396, 15.266], [2.189, 9.117, 23.52], [0.439, 6.452, 22.425], [0.147, 5.495, 18.735], [3.041, 7.199, 17.955], [2.194, 7.864, 21.936], [7.428, 2.576, 23.9], [3.942, 7.825, 23.893], [9.187, 5.342, 22.145], [2.274, 8.118, 19.778], [3.935, 1.206, 22.42], [9.956, 10.048, 14.265], [0.759, 6.703, 20.175], [0.598, 0.305, 15.599], [0.441, 1.42, 20.287], [0.444, 7.823, 23.892], [5.337, 1.557, 18.161], [2.187, 5.336, 22.135], [9.186, 9.121, 23.525], [4.168, 4.501, 13.885], [7.706, 6.117, 16.411], [0.437, 10.264, 23.951], [7.386, 5.772, 18.349], [3.807, 0.277, 18.493], [1.966, 4.525, 18.402], [2.183, 0.088, 22.131], [0.434, 1.204, 22.425], [2.185, 3.868, 23.528], [6.75, 2.595, 14.653], [5.688, 7.867, 21.936], [3.55, 5.478, 15.154], [9.366, 9.667, 18.165], [3.937, 4.711, 16.657], [5.158, 5.042, 11.592], [2.089, 9.568, 18.155], [3.847, 3.918, 20.013], [7.392, 0.499, 16.95], [4.529, 7.793, 16.982], [9.283, 6.743, 15.947], [1.734, 8.284, 15.777], [4.026, 9.294, 19.88], [0.341, 3.954, 20.182], [1.208, 2.916, 15.862], [1.779, 5.504, 14.702], [2.194, 1.643, 18.208], [3.59, 4.482, 12.248], [0.415, 10.4, 12.553], [6.828, 5.014, 13.891]]}, "structure_after_r2SCAN": {"cell_angstrom": [10.5, 10.5, 29.0], "elements": "O O O O O O Si O O O O Si O Si O O O O O O Si Si O O O Si O O Si Si O O Si O O O Si Si O O O Si O Si O Si O O O O O Si Si Si O O Si Si O Si O Si O Si O O O Si O O O Si O O O Hf O O O Hf Hf Hf O O O Hf Hf O O O O O O O O O O O Hf O O Hf O Hf O Hf O O Hf Hf O O Hf O O Hf Hf Hf O O O O O Hf Hf Hf O O O O O O Hf O O O Hf Hf O O Hf Hf O O Al O O O O O Ra Al Al Ra O O Ra O O Al O Ra", "tags": "100011010110110101000100011010111101001101001011100110001101101100100010121122221211212212122221111112212112212121122112222121111212211211122212111111111111111111", "positions_angstrom": [[0.151, 4.889, 12.774], [0.661, 9.747, 8.018], [6.392, 0.08, 5.754], [7.056, 6.276, 7.643], [1.936, 9.205, 10.359], [6.489, 4.499, 9.458], [3.548, 4.322, 8.265], [8.876, 0.73, 11.295], [1.014, 5.761, 5.396], [0.616, 7.133, 10.202], [4.202, 10.361, 11.448], [2.032, 4.522, 5.694], [2.159, 5.687, 11.611], [6.012, 8.564, 9.49], [0.21, 8.219, 5.9], [8.538, 2.3, 9.341], [8.786, 9.761, 6.743], [3.916, 5.468, 9.337], [6.623, 9.384, 8.168], [3.448, 2.837, 8.913], [7.683, 5.137, 8.574], [3.517, 9.074, 10.745], [4.848, 4.446, 7.296], [6.923, 8.059, 5.818], [3.56, 4.6, 5.043], [10.424, 5.924, 9.37], [3.204, 7.848, 11.748], [0.083, 6.417, 7.807], [1.518, 10.299, 9.253], [8.781, 2.547, 7.768], [6.158, 6.985, 9.885], [2.445, 3.404, 12.0], [6.981, 2.065, 13.395], [8.221, 1.477, 14.292], [0.452, 0.403, 5.64], [10.51, 2.75, 11.675], [10.4, 6.648, 6.197], [6.131, 1.59, 6.321], [0.595, 4.556, 9.967], [6.499, 9.285, 10.878], [1.228, 3.154, 5.246], [1.008, 4.09, 11.557], [7.602, 1.926, 6.88], [0.953, 1.858, 6.206], [9.377, 6.429, 14.334], [5.069, 4.354, 5.689], [8.803, 5.8, 9.578], [4.394, 8.668, 9.45], [6.351, 1.264, 10.369], [2.431, 1.623, 6.816], [10.278, 2.245, 7.261], [10.455, 1.171, 11.516], [5.801, 0.16, 11.43], [3.51, 1.493, 8.008], [5.62, 2.829, 5.369], [5.017, 1.381, 7.474], [0.312, 6.254, 13.628], [7.839, 1.85, 10.714], [8.871, 6.285, 5.71], [5.388, 5.553, 10.067], [0.726, 0.885, 10.102], [7.275, 6.494, 6.052], [7.541, 2.817, 12.016], [1.67, 7.224, 11.453], [2.263, 4.556, 7.306], [8.531, 4.134, 7.636], [6.212, 0.68, 12.9], [10.399, 9.663, 6.573], [6.222, 5.468, 5.297], [3.064, 0.186, 8.817], [0.705, 7.586, 12.733], [7.186, 9.444, 6.633], [8.357, 5.14, 18.705], [3.473, 11.032, 23.878], [5.23, 7.741, 18.071], [8.597, 9.278, 19.726], [8.71, 3.386, 21.876], [6.97, 8.592, 23.832], [6.976, 11.035, 23.88], [5.221, 4.633, 23.46], [5.095, 3.447, 19.726], [6.972, 1.975, 22.355], [-0.171, 6.772, 16.805], [6.735, 10.097, 19.705], [3.471, 3.34, 23.827], [-0.014, 0.974, 18.331], [3.476, 7.22, 22.354], [8.723, 0.856, 22.066], [3.876, 7.83, 15.397], [3.47, 5.783, 23.886], [0.02, 10.002, 19.917], [1.716, 3.379, 21.875], [-0.024, 5.779, 23.89], [8.718, 8.633, 21.875], [5.225, 0.857, 22.063], [6.971, 2.651, 20.09], [8.669, 7.736, 18.522], [5.513, 5.157, 18.7], [1.641, 3.668, 19.797], [6.792, 7.439, 20.212], [9.336, 2.684, 17.904], [5.225, 9.885, 23.452], [5.218, 3.383, 21.872], [3.501, 6.052, 18.506], [6.971, 5.784, 23.89], [8.834, 3.418, 19.695], [4.355, 10.256, 17.143], [-0.034, 3.337, 23.831], [8.72, 4.634, 23.465], [5.246, 8.849, 19.876], [5.224, 6.104, 22.07], [3.418, 2.163, 20.24], [6.973, 7.223, 22.36], [3.478, 7.449, 20.232], [9.164, 9.009, 15.216], [1.726, 9.882, 23.453], [-0.024, 7.217, 22.358], [-0.319, 6.216, 18.738], [2.64, 7.94, 17.895], [1.732, 8.629, 21.868], [6.965, 3.341, 23.833], [3.48, 8.59, 23.826], [8.724, 6.107, 22.078], [1.816, 8.889, 19.693], [3.472, 1.971, 22.353], [9.684, 10.755, 14.492], [0.324, 7.446, 20.131], [0.155, 0.962, 15.994], [-0.027, 2.132, 20.174], [-0.019, 8.588, 23.825], [4.822, 2.357, 18.095], [1.724, 6.101, 22.068], [8.724, 9.886, 23.458], [4.008, 5.233, 13.892], [7.388, 6.742, 16.305], [-0.026, 11.028, 23.884], [6.968, 6.535, 18.266], [3.348, 1.018, 18.459], [1.529, 5.268, 18.417], [1.721, 0.853, 22.064], [-0.028, 1.969, 22.357], [1.722, 4.633, 23.46], [6.208, 3.029, 14.357], [5.225, 8.632, 21.868], [3.31, 6.175, 15.126], [8.807, 10.469, 18.099], [3.485, 5.383, 16.652], [5.086, 5.121, 11.566], [1.675, 10.299, 18.078], [3.406, 4.653, 19.98], [6.85, 1.292, 16.904], [4.144, 8.544, 16.954], [8.971, 7.33, 15.82], [1.425, 8.87, 15.698], [3.564, 10.041, 19.866], [-0.117, 4.675, 20.141], [0.931, 3.82, 16.046], [1.551, 6.17, 14.691], [1.778, 2.396, 18.162], [3.518, 4.767, 12.315], [0.374, 10.87, 12.874], [6.68, 5.517, 13.803]]}, "run_times": ["melt and quench of 2 cells with the learned potential PET-MAD, 64 runs (162 atoms): 1,942 to 4,843 s each on 4 vCPUs (AMD EPYC, Intel Xeon).", "r²SCAN relaxation, 128 runs (162 atoms): 213 to 3,487 s each on 16 vCPUs (AMD EPYC, Intel Xeon).", "HSE06 single point, 4 runs (162 atoms): 489 to 642 s each on 16 vCPUs (AMD EPYC)."]}